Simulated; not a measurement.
{"formula": "Y4ScSe5", "space_group": "I4/mmm", "property": "optical response and colour of a metal", "method": {"name": "r²SCAN", "program": "dft", "known_error": "In our tests on 21 metals, its reflectance near 633 nm missed the measured one by 4 percentage points in the median, but by 19 to 28 in copper, TiN and AuAl₂, and in an earlier test by 38 in VN."}, "notes": ["The spectrum is that of independent particles, without local fields or spin–orbit coupling. The free electrons' damping isn't calculated, but taken as 0.1 eV. The transitions between bands are smeared by 0.1 eV, and their lifetimes, which would smooth peaks and dips, are left out.", "A reflectance is a flat surface's at normal incidence, and the colour is that of its mirror reflection in daylight. They and ε are means over polarisations. The film is free-standing and has that mean ε, and the sunlight is AM1.5G. The sphere is far smaller than the wavelength, and a value for a range is a mean over photon energy.", "The lowest plasmon is taken as the first energy at which ε₁ rises through zero with an ε₂ under 2, or under 5 if that zero is sharp. The strongest peak of energy loss can lie far higher."], "structure": {"cell": {"a": 4.037, "c": 28.541}, "sites": [["Y", "4e", 0, 0, 0.1966], ["Y", "4e", 0, 0, 0.3998], ["Sc", "2a", 0, 0, 0], ["Se", "2b", 0, 0, 0.5], ["Se", "4e", 0, 0, 0.0959], ["Se", "4e", 0, 0, 0.2987]], "relaxed_in": "r²SCAN", "starting_structure": "a calculated one from the Alexandria database"}, "values": {"unscreened_plasma_energy_of_free_electrons_eV": 5.55, "least_unscreened_plasma_energy_over_polarisations_eV": 4.96, "polarisation_of_plasmon_and_onset": "across c", "lowest_plasmon_eV": 2.71, "interband_onset_eV": null, "width_of_clear_window_above_plasmon_eV": 0.0, "reflectance_percent": {"450 nm": 17, "550 nm": 49, "633 nm": 72, "650 nm": 74}, "permittivity_at_633_nm": {"ε1": -4.9, "ε2": 2.4}, "interband_ε2": {"0.5 eV": 34, "0.75 eV": 8.6, "1 eV": 4.3, "1.25 eV": 3.1, "1.5 eV": 2.4, "2 eV": 1.9, "3 eV": 1.3, "5 eV": 6.2}, "plasmonic_quality_−ε1/ε2_at_633_nm": 2.0, "colour_CIELAB": {"L*": 77, "a*": 6, "b*": 45, "C*": 46}, "sunlight_absorbed_by_an_opaque_piece_percent": 32, "daylight_through_a_10_nm_film_percent": 76, "width_of_hyperbolic_range_eV": 0.0, "absorption_of_a_small_sphere_in_water_um2_per_um3": {"400 to 700 nm": 51, "700 to 1350 nm": 6.0}, "mean_interband_ε2_from_800_to_2500_nm": 7.2}, "ground_state": {"method": "r²SCAN", "program": "dft", "energy_above_hull_meV_per_atom": 24, "magnetic_order": "none"}, "notes_on_the_results": {"notes": ["The free electrons' plasma energy is 5.55 eV (5.8 across c and 5.0 along c). The plasmon is given for light polarised across c, where the crystal conducts best. With the transitions between bands, the lowest plasmon lies at 2.71 eV, where that polarisation's ε₁ rises through zero and ε₂, with the free electrons' part, is 1.6. By axis, the lowest plasmons are: 2.71 eV across c and 2.76 eV along c.", "Up to 8 eV, the mean ε₂ of the transitions between bands has a local peak of 8.2 at 7.1 eV. For light polarised across c, the ε₂ of the transitions between bands is already over 1 at 0.3 eV, the lowest energy that is looked at, so no onset is given. But it falls under 1 higher up. Counting only energies below 5 eV, it stays there longest from 3.25 eV, and that stretch ends at 3.64 eV. It is over 1 at the plasmon, so no clear window, in which it would stay under 1, opens there.", "At 633 nm, depending on the polarisation, it reflects 73% across c and 69% along c, a contrast of 4 points.", "Between 0.5 and 5 eV, a small sphere of it in water absorbs with its most prominent peak at 2.12 eV, where its cross-section for each volume is 102 μm² per μm³ and ε is −3.5 + 2.1i for the polarisation that absorbs most. The sphere's plasmon needs ε₁ near −3.5 and a small ε₂.", "From 7.07 eV to 7.45 eV, ε₁ is negative for one polarisation and positive for another. But to count as hyperbolic it has to be larger in size than ε₂ in both, and no such range is 0.05 eV wide. Within that stretch it comes nearest at 7.25 eV, where ε is 1.3 + 8.2i across c and −1.2 + 7.7i along c."]}, "run_times": {"this_property": ["r²SCAN single point with independent-particle optics (10 atoms, 256 k-points, 128-point k-mesh for the optics, 163 bands, k·p interpolation between the k-points): 1.7 min on 4 vCPUs (Intel Xeon)."]}}